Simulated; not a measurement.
{"reaction": "AsMe3 + H2O → AsMe2(OH) + CH4", "what": "Exchange of Me in trimethylarsine with H2O, in the gas", "ligands": {"Me": "methyl", "OH": "hydroxo"}, "about": "Each species is calculated as one uncharged molecule in vacuum, in its lowest form found, whatever its form in a real solid, liquid or vapour. Molecules are chosen to fill series, and some have never been made.", "series": ["Exchange of Me in MMe3 with H2O, in the gas", "Exchange of X in AsX3 with H2O, in the gas", "Exchange of Me in AsMe3 with a co-reactant, in the gas"], "method": {"program": "The DFT code, in Gaussian basis sets, with all electrons and scalar relativity (X2C).", "structures": "Shapes, conformers and spins were searched with the learned potential OrbMol-v2. The lowest few of each spin were then relaxed in PBE0-D3(BJ), which also gave the harmonic vibrations. That used x2c-TZVPPall on C and H, and the energies' basis on other atoms.", "energies": "Single points on those structures, each with a search for lower electronic states, in x2c-TZVPPall (quadruple zeta from K on) with added diffuse functions, and with no counterpoise correction. Open shells are unrestricted, and so is a singlet where that lowers it. Each species has the spin that is lowest in ωB97M-V, which is the main method. ωB97M(2) is a double hybrid.", "CCSD(T)": "On restricted Hartree–Fock orbitals, in x2c-TZVPPall, plus MP2's change on going to x2c-QZVPPall with added diffuse functions. Hf to Hg instead have cc-pwCVTZ-PP and cc-pwCVQZ-PP, with core potentials. The valence is correlated, with any shells just under it, and the rest is frozen. It isn't extrapolated to a complete basis.", "thermal_terms": "An ideal gas at 1 bar, of rigid rotors with PBE0-D3(BJ)'s unscaled harmonic vibrations. The entropy of modes under about 100 cm⁻¹ is damped by Grimme's formula. Only one conformer counts, so entropies and free energies of floppy molecules are rough. All the methods share these terms, and the spin–orbit shift.", "charges_and_bond_orders": "Intrinsic charges and spin populations come from the DFT code's own form of intrinsic atomic orbitals, and bond orders are Wiberg–Mayer indices in similar orbitals.", "spin_orbit_coupling": "Only degenerate radicals' first-order lowering is counted, from their PBE0 orbitals, or for a free atom from the DFT code's built-in PBE atom."}, "check_against_measurements": "This reaction counts as unchecked, as the check had too few cases like it. On 30 measured exchange enthalpies (nearly all the mean, per ligand, of replacing all of a centre's halides, methyls or hydrides with HF or water), ωB97M-V is off by a mean of 5 kJ/mol (11%), and passes the marks that were set beforehand.", "check_of_the_search": "Of 139 random reactions that were searched again, with 2.5 times the effort and other random starts, 0 of 263 species and 2 of 32 saddles came out over 4 kJ/mol lower. The largest fall in a barrier was 41 kJ/mol (13%). The reaction enthalpies moved by a mean of 0.1 kJ/mol (0.04%). That leaves out 1 whose repeat hadn't ended.", "products_less_reactants": {"enthalpy_at_298_K_kJ_per_mol": {"ωB97M-V": -27.1, "PBE0-D3(BJ)": -21.7, "r²SCAN-D4": -31.3, "ωB97M(2)": -27.3, "CCSD(T)": -21.4}, "agreement": "The 5 values agree on its sign. They span 10 kJ/mol, or 36% of ωB97M-V's.", "its_parts_kJ_per_mol": {"ωB97M-V electronic energy": -26.4, "spin–orbit shift": 0.0, "PBE0-D3(BJ) zero-point energy": -0.2, "heating to 298 K": -0.5}, "PBE0-D3(BJ)_entropy_at_298_K_J_per_mol_K": 3, "ωB97M-V_Gibbs_energy_at_1_bar_kJ_per_mol": {"298 K": -28, "500 K": -28, "700 K": -29}, "D3(BJ)_dispersion's_part_of_PBE0's_value_kJ_per_mol": 3.5}, "barrier": {"path": "One step, in the reactant's spin, in which one molecule of the co-reactant binds to the centre, and passes a hydrogen to the leaving ligand's donor atom. No other mechanism was searched, and one may be faster. Any complex of the two reactants isn't calculated here. Where a Lewis acid meets a base such as NH3 or H2O, the barrier from their complex can be higher by 100 kJ/mol or more.", "search": "It's the lowest found in 16 tries with the learned potential OrbMol-v2, refined in PBE0-D3(BJ). Only the potential's own saddle, which lies close by, was followed downhill to both sides.", "check_against_measurements": "This kind of step is unchecked, as the check had no such case. A check on 9 measured activation energies (of β-hydride elimination from alkyls of B, Al and Ga, and of the decay of SiH4, Si2H6 and GeH4) missed its marks, as only 5 gave a saddle in PBE0. With ωB97M-V added for such saddles, 9 of the same cases give one, and ωB97M-V is off by a mean of 10 kJ/mol (6.3%), and most on Si2H6, whose saddle lies under its products. Its changes between like molecules are 83% off, and too few are clear for a verdict.", "from_the_separate_reactants_to_the_saddle_without_tunnelling": {"enthalpy_at_298_K_kJ_per_mol": {"ωB97M-V": 249.5, "PBE0-D3(BJ)": 239.5, "r²SCAN-D4": 228.5, "ωB97M(2)": 257.6, "CCSD(T)": 261.7}, "agreement": "The 5 values agree on its sign. They span 33 kJ/mol, or 13% of ωB97M-V's.", "its_parts_kJ_per_mol": {"ωB97M-V electronic energy": 260.3, "spin–orbit shift": 0.0, "PBE0-D3(BJ) zero-point energy": -6.2, "heating to 298 K": -4.6}, "PBE0-D3(BJ)_entropy_at_298_K_J_per_mol_K": -137, "ωB97M-V_Gibbs_energy_at_1_bar_kJ_per_mol": {"298 K": 290, "500 K": 319, "700 K": 346}, "D3(BJ)_dispersion's_part_of_PBE0's_value_kJ_per_mol": -6.8}, "saddle_in_PBE0-D3(BJ)": {"imaginary_wavenumber_cm⁻¹": 790, "breaking": [{"bond": "O–H", "length_Å": 1.082, "order": 0.54}, {"bond": "As–C", "length_Å": 2.507, "order": 0.43}], "forming": [{"bond": "C–H", "length_Å": 1.558, "order": 0.27}, {"bond": "As–O", "length_Å": 2.155, "order": 0.38}], "moving_hydrogen's_intrinsic_charge_e": 0.34, "centre's_intrinsic_charge_e": 0.76, "atoms_Å": "As 0.000 0.000 0.000; C -0.676 -1.610 0.965; H -1.364 -2.220 0.377; H -1.153 -1.313 1.898; H 0.206 -2.214 1.195; C -0.562 1.791 -1.663; H -0.967 2.776 -1.410; H 0.522 1.896 -1.720; H -0.932 1.487 -2.647; C 0.374 -1.030 -1.622; H 0.920 -0.422 -2.339; H -0.554 -1.377 -2.078; H 0.964 -1.903 -1.334; O -2.086 0.539 0.040; H -1.634 1.124 -0.749; H -2.657 -0.143 -0.330"}}, "rates": {"method": "Transition-state theory for this one path, with no tunnelling or recrossing, for a free precursor molecule in 100 Pa of the co-reactant. It's capped where the step or its reverse would outrun the collisions of hard spheres 5 Å across. Where the two bind by over about 90 kJ/mol, most of the precursor can be held as their complex, and reacts more slowly than this. It's the forward rate alone, in the high-pressure limit, so a small molecule at a reactor's pressure can be far slower, and a surface far faster. The rates aren't checked against measurements, and an error of 10 kJ/mol changes one 8-fold at 300 °C. The methods share their entropies, whose error can be tenfold too, and isn't in the spread.", "200 °C": {"log10_of_the_rate_per_s": {"ωB97M-V": -24.8, "PBE0-D3(BJ)": -23.7, "r²SCAN-D4": -22.5, "ωB97M(2)": -25.7, "CCSD(T)": -26.1}, "spread_across_methods_in_powers_of_ten": 3.7, "in_ωB97M-V": {"set_by": "the saddle", "ΔH_kJ_per_mol": 250, "log10_of_the_prefactor_of_exp(−ΔH/RT)_per_s": 2.9}}, "300 °C": {"log10_of_the_rate_per_s": {"ωB97M-V": -19.9, "PBE0-D3(BJ)": -19.0, "r²SCAN-D4": -18.0, "ωB97M(2)": -20.6, "CCSD(T)": -21.0}, "spread_across_methods_in_powers_of_ten": 3.0, "in_ωB97M-V": {"set_by": "the saddle", "ΔH_kJ_per_mol": 251, "log10_of_the_prefactor_of_exp(−ΔH/RT)_per_s": 3.0}}, "400 °C": {"log10_of_the_rate_per_s": {"ωB97M-V": -16.4, "PBE0-D3(BJ)": -15.7, "r²SCAN-D4": -14.8, "ωB97M(2)": -17.1, "CCSD(T)": -17.4}, "spread_across_methods_in_powers_of_ten": 2.6, "in_ωB97M-V": {"set_by": "the saddle", "ΔH_kJ_per_mol": 252, "log10_of_the_prefactor_of_exp(−ΔH/RT)_per_s": 3.1}}}, "species": [{"species": "AsMe3", "name": "trimethylarsine", "formula": "C3H9As", "spin": "singlet", "starts_relaxed": {"by the learned potential": 16, "by DFT, until clearly higher": 1}, "in_PBE0-D3(BJ)": {"bonds_to_the_centre": [{"ligand": "Me", "count": 3, "distances_Å": {"As–C": 1.963}, "bond_order": 0.97, "relaxed_force_constant_N_per_m": 248, "ligand's_intrinsic_charge_e": -0.19}], "angles_degrees": {"C–As–C": [97]}, "centre's_charge_e": {"intrinsic": 0.56, "Bader": 0.91}, "dipole_moment_D": 0.94, "highest_filled_level_eV": -6.54, "orbital_gap_eV": 6.38, "zero_point_energy_kJ_per_mol": 290.5, "entropy_at_298_K_J_per_mol_K": 335, "strongest_harmonic_infrared_bands_[cm⁻¹,km/mol]": [[596, 35], [903, 54], [1462, 19], [3050, 48], [3148, 54]], "atoms_Å": "As 0.000 0.000 0.000; C -1.129 -1.606 0.022; H -1.342 -1.947 -0.992; H -2.065 -1.380 0.533; H -0.617 -2.397 0.570; C -1.050 1.008 -1.318; H -1.984 1.333 -0.860; H -0.490 1.891 -1.625; H -1.269 0.396 -2.194; C 1.353 -0.681 -1.249; H 2.005 0.138 -1.554; H 0.884 -1.119 -2.132; H 1.957 -1.436 -0.748"}}, {"species": "H2O", "name": "water", "formula": "H2O", "smiles": "O", "spin": "singlet"}, {"species": "AsMe2(OH)", "name": "hydroxydimethylarsine", "formula": "C2H7AsO", "spin": "singlet", "starts_relaxed": {"by the learned potential": 24, "by DFT, until clearly higher": 2}, "in_PBE0-D3(BJ)": {"bonds_to_the_centre": [{"ligand": "Me", "count": 2, "distances_Å": {"As–C": 1.952}, "bond_order": 0.96, "relaxed_force_constant_N_per_m": 246, "ligand's_intrinsic_charge_e": -0.19}, {"ligand": "OH", "count": 1, "distances_Å": {"As–O": 1.81}, "bond_order": 0.81, "relaxed_force_constant_N_per_m": 334, "ligand's_intrinsic_charge_e": -0.42}], "angles_degrees": {"C–As–C": [96], "C–As–O": [96]}, "centre's_charge_e": {"intrinsic": 0.8, "Bader": 1.19}, "dipole_moment_D": 0.88, "highest_filled_level_eV": -6.85, "orbital_gap_eV": 6.57, "zero_point_energy_kJ_per_mol": 229.6, "entropy_at_298_K_J_per_mol_K": 341, "strongest_harmonic_infrared_bands_[cm⁻¹,km/mol]": [[155, 38], [596, 42], [652, 86], [1025, 98], [3911, 87]], "atoms_Å": "As 0.000 0.000 0.000; C 1.174 -1.531 -0.294; H 2.149 -1.181 -0.628; H 0.741 -2.186 -1.050; H 1.294 -2.078 0.643; C -1.622 -1.035 0.327; H -1.515 -1.584 1.264; H -2.474 -0.360 0.406; H -1.780 -1.732 -0.495; O -0.331 0.321 -1.751; H -0.201 1.255 -1.920"}}, {"species": "CH4", "name": "methane", "formula": "CH4", "smiles": "C", "spin": "singlet"}], "run_times": ["search over shapes, conformers and spins, with the learned potential OrbMol-v2, 4 runs (3 to 13 atoms): 13 to 44 s each on 4 vCPUs (AMD EPYC).", "PBE0-D3(BJ) relaxations and vibrations, in the DFT code, 4 runs (3 to 13 atoms): 7 to 126 s each on 4 vCPUs (AMD EPYC).", "single points in four functionals, with PBE0's charges and bond orders, in the DFT code, 4 runs (3 to 13 atoms): 13 to 93 s each on 4 vCPUs (AMD EPYC).", "CCSD(T) in a triple-zeta basis, and MP2 in a quadruple-zeta one, in the DFT code, 3 runs (11 to 16 atoms): 25 to 132 s each on 16 vCPUs (AMD EPYC).", "CCSD(T) in a triple-zeta basis, and MP2 in a quadruple-zeta one, in the DFT code, 2 runs (3 to 5 atoms): 3 to 5 s each on 4 vCPUs (AMD EPYC).", "search for the saddle point, with the learned potential OrbMol-v2 (16 atoms): 200 s on 4 vCPUs (AMD EPYC).", "PBE0-D3(BJ) saddle search and vibrations, in the DFT code (16 atoms): 78 s on 8 vCPUs (AMD EPYC).", "single points in four functionals, with PBE0's charges and bond orders, in the DFT code (16 atoms): 68 s on 8 vCPUs (AMD EPYC)."]}